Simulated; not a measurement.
{"formula": "BaCuSb2Te4", "space_group": "Cmcm", "property": "Mössbauer parameters", "of": {"nucleus": "121Sb"}, "method": {"name": "r²SCAN+rVV10", "program": "dft", "known_error": "In our tests its isomer shifts missed 16 measured ones by 0.5 mm/s on average, and its quadrupole couplings missed 83 measured ones of various elements, three of them Sb's, by 10% in the median."}, "notes": ["The parameters are for atoms at rest. Velocities are for the γ ray of 37.13 keV. The coupling is eQVzz, for the ground level's tabulated quadrupole moment Q of −543 mb (Stone, IAEA, INDC(NDS)-0833, 2021).", "The isomer shift is against InSb, from the density at the nucleus by a straight line that is fitted to the measured shifts of 16 sites. In our tests that line put InSb itself at +0.47 mm/s, and not at zero. How well it ranks similar crystals hasn't been tested.", "Spin–orbit coupling is left out, which can move the gradients at and beside Sb and Te. In our tests it moved some heavy elements' by next to nothing, and Bi's in Bi₂Se₃ by over half."], "structure": {"cell": {"a": 4.675, "b": 14.115, "c": 15.261}, "sites": [["Ba", "4c", 0, 0.1147, 0.25], ["Cu", "4c", 0, 0.8521, 0.25], ["Sb", "8f", 0, 0.3693, 0.0525], ["Te", "4a", 0, 0, 0], ["Te", "4c", 0, 0.4321, 0.25], ["Te", "8f", 0, 0.2665, 0.6142]], "relaxed_in": "r²SCAN+rVV10", "starting_structure": "a calculated one from the Alexandria database"}, "values": {"sites": {"Sb": {"isomer_shift_mm_per_s": -5.67, "quadrupole_coupling_mm_per_s": -3.85, "Vzz_1e21_V_per_m2": 8.79, "asymmetry": 0.52, "Vzz_axis": "towards a neighbouring Te"}}}, "ground_state": {"method": "r²SCAN+rVV10", "program": "dft", "energy_above_hull_meV_per_atom": 105, "magnetic_order": "none"}, "notes_on_the_results": {"notes": ["By Löwdin's projections, Sb's valence shell holds 1.92 s and 2.81 p electrons, of which the p orbital along the axis of Vzz holds 0.87 electrons, and the two across it 0.97 each on average. These counts move charge from anions to cations, so they compare only between sites with like neighbours, and to about 0.03 electron. In our tests an imbalance of under 0.2 electron followed the gradient poorly. In a few test crystals an s electron was worth about −19 mm/s of shift, and a p electron +1."]}, "run_times": {"this_property": ["r²SCAN+rVV10 single point with electric field gradients, 2 runs (16 atoms): 14 s (192 k-points) and 78 s (450 k-points) on 16 vCPUs.", "r²SCAN+rVV10 single point (16 atoms, 192 k-points): 64 s on 16 vCPUs (Intel Xeon).", "Together these used 42 vCPU-minutes."]}}